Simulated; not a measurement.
{"material": "Au(001) on LaAlO₃(10−10) (rhombohedral perovskite structure)", "family": "metal films on oxides and halides", "design": {"metal": "Au(001)", "substrate": "LaAlO3(10-10)"}, "interface": "Au(001) on LaAlO₃(10−10) (rhombohedral perovskite structure)", "metal_structure": "fcc", "model": "A clean film on a clean face, at 0 K. It is strained to a common cell with at least six of its atoms to a layer, and never to a smaller one or a multiple of that, even where the two lattices match, so it usually meets the face at many different sites. The work of adhesion is the work to part them, or twice the metal's surface energy if that is less. The contact angle follows from it by the Young–Dupré equation.", "method": "r²SCAN+rVV10 with PAW at 450 eV, in the DFT code. The learned potential PET-MAD searched for the face's reconstruction and the film's placing, and DFT relaxed the lowest that it found, with the ceramic's lower half held and the film's outer layers rigid. There is no dipole correction. Each material's crystal and surface energy, and an insulator's band edges, were calculated once beforehand, and aren't among this design's timed runs.", "check_against_measurements": {"summary": "The work of adhesion was compared with published wetting, mostly read at second hand (Harding 1970, Ogino 1973, Li 1992, Gladkikh 2015, and others). Nearly all is of liquid drops, whose works were divided by 0.78, the median ratio of the liquids' measured tensions to the calculated surface energies. On 46 pairs, changes were 0.73 J/m² off, against 0.84 for predicting none, but changes of substrate alone were no better than predicting none, and Fe, Co and Ni on silica came out about 1 J/m² too low. So the least change is supported only for a change of metal. A single contact angle, fitted to all pairs, does better, at 0.60. Pairs that reacted in the laboratory were left out, though some are allowed here, such as Ti on MgO. The angle was not scored, and the height and the barrier are unchecked. Three pairs that were found later, on Y₂O₃ and BaTiO₃, were missed by 0.4 to 0.6 J/m², and leave those figures nearly as they are. Only 16 of the listed crystals were compared, so the rest are unchecked, as are films of Sb, Bi and compounds.", "properties": {"work of adhesion": {"bar": "missed, with an error in a change of 0.73 J/m² where at most 0.45 was allowed, and 73% of signs right where 80% were needed", "least_change_taken_as_resolved": "0.8 J/m²"}}, "failed": {"a work of adhesion's change between two substrates": "an error in a change of 0.68 J/m², against a bar of 0.45 and 0.60 for predicting no change"}}, "work_of_adhesion_J_per_m2": 0.86, "work_to_part_J_per_m2": 0.86, "work_to_part_before_sides_relax_J_per_m2": 0.95, "work_to_part_by_PET_MAD_J_per_m2": 0.47, "given_back_as_sides_relax_J_per_m2": {"film": 0.04, "ceramic": 0.06}, "contact_angle_degrees": 113, "metal_surface_energy_J_per_m2": 1.39, "ceramic_surface_energy_mean_of_both_faces_J_per_m2": 1.86, "first_layer_above_highest_ceramic_atom_angstrom": 1.99, "first_layer_to_nearest_ceramic_atom": {"Au–O": {"least_angstrom": 2.21, "mean_angstrom": 3.1, "film_atoms": 17, "film_atoms_near_the_least": 4, "near_means_within_angstrom": 0.35}, "Au–La": {"least_angstrom": 3.15, "mean_angstrom": 3.77, "film_atoms": 17, "film_atoms_near_the_least": 7, "near_means_within_angstrom": 0.35}, "Au–Al": {"least_angstrom": 3.39, "mean_angstrom": 3.97, "film_atoms": 17, "film_atoms_near_the_least": 7, "near_means_within_angstrom": 0.35}}, "in_the_top_angstrom_of_a_cell_of_the_bare_face": "2 O and 2 La", "area_angstrom2": 140.0, "film_principal_strains": [0.0275, -0.0465], "angle_as_laid_between_film_shortest_in_plane_bond_and_face_shortest_repeat_degrees": 31.4, "k_mesh": [3, 2, 1], "electron_barrier_with_HSE06_edges_eV": 2.3, "ceramic_HSE06_gap_on_its_mesh_eV": 5.29, "barrier_range_over_the_middle_atoms_eV": 0.25, "barrier_definition": "The bulk's HSE06 conduction edge, lined up on the electrostatic potential at the slab's middle atoms, less the slab's r²SCAN+rVV10 Fermi level. The range is the span of those atoms' line-ups. That span is between single sites of a thin, relaxed slab, and isn't the mean's error. In 173 test designs the innermost atoms alone moved the mean by at most about 0.25 eV.", "bulk_HSE06_and_r2SCAN_edges_seconds_on_16_CPUs": 36, "crystals": ["LaAlO₃ is indexed in R-3c, with a = 5.353 Å, c = 13.077 Å, as DFT relaxed it. It started from the Crystallography Open Database's entry 1521190, which PET-MAD relaxed first."], "structure_relaxed_by_PET_MAD": {"cell_angstrom": [[4.056, -9.908, 0.0], [14.13, 0.0, 0.0], [0.0, 0.0, 29.047]], "elements": ["O", "O", "O", "O", "O", "O", "La", "La", "La", "La", "Al", "Al", "Al", "Al", "O", "O", "O", "O", "O", "O", "O", "O", "O", "O", "O", "O", "La", "La", "La", "La", "Al", "Al", "Al", "Al", "O", "O", "O", "O", "O", "O", "O", "O", "O", "O", "O", "O", "La", "La", "La", "La", "Al", "Al", "Al", "Al", "O", "O", "O", "O", "O", "O", "O", "O", "O", "O", "O", "O", "La", "La", "La", "La", "Al", "Al", "Al", "Al", "O", "O", "O", "O", "O", "O", "O", "O", "O", "O", "O", "O", "La", "La", "La", "La", "Al", "Al", "Al", "Al", "O", "O", "O", "O", "O", "O", "O", "O", "O", "O", "O", "O", "La", "La", "La", "La", "Al", "Al", "Al", "Al", "O", "O", "O", "O", "O", "O", "Au", "Au", "Au", "Au", "Au", "Au", "Au", "Au", "Au", "Au", "Au", "Au", "Au", "Au", "Au", "Au", "Au", "Au", "Au", "Au", "Au", "Au", "Au", "Au", "Au", "Au", "Au", "Au", "Au", "Au", "Au", "Au", "Au", "Au", "Au", "Au", "Au", "Au", "Au", "Au", "Au", "Au", "Au", "Au", "Au", "Au", "Au", "Au", "Au", "Au", "Au", "Au", "Au", "Au", "Au", "Au", "Au", "Au", "Au", "Au", "Au", "Au", "Au", "Au", "Au", "Au", "Au", "Au"], "positions_angstrom": [[7.016, -8.366, 5.501], [4.988, -3.412, 5.501], [11.271, -1.504, 5.5], [13.299, -6.458, 5.5], [13.994, -3.25, 6.619], [16.022, -8.204, 6.619], [8.982, -7.933, 6.414], [6.954, -2.979, 6.414], [15.004, -5.385, 6.414], [12.976, -0.43, 6.414], [12.059, -6.616, 6.667], [10.031, -1.662, 6.667], [6.019, -9.119, 6.666], [3.991, -4.164, 6.666], [7.731, -5.211, 6.62], [5.703, -0.256, 6.62], [3.483, -5.816, 6.94], [1.455, -0.862, 6.94], [10.541, -5.791, 6.94], [8.513, -0.837, 6.94], [9.638, -3.254, 7.312], [11.666, -8.208, 7.312], [4.624, -8.256, 7.31], [2.596, -3.302, 7.31], [5.14, -3.922, 8.05], [7.168, -8.876, 8.05], [12.131, -3.669, 8.011], [14.159, -8.623, 8.011], [6.108, -6.216, 8.011], [4.08, -1.262, 8.011], [15.132, -2.465, 7.869], [17.16, -7.419, 7.869], [9.093, -4.97, 7.87], [7.065, -0.016, 7.87], [13.05, -5.984, 8.05], [11.022, -1.03, 8.05], [8.605, -6.692, 8.636], [6.577, -1.738, 8.636], [13.577, -1.581, 8.636], [15.605, -6.535, 8.636], [14.698, -4.066, 8.992], [16.726, -9.02, 8.992], [7.66, -4.134, 8.993], [9.688, -9.088, 8.993], [10.197, -4.731, 9.473], [12.225, -9.685, 9.473], [5.012, -9.512, 9.594], [2.984, -4.558, 9.594], [11.067, -7.043, 9.595], [9.039, -2.089, 9.595], [8.104, -8.254, 9.596], [6.076, -3.3, 9.596], [14.153, -5.771, 9.596], [12.125, -0.817, 9.596], [3.985, -6.816, 9.473], [1.957, -1.861, 9.473], [11.64, -2.546, 10.194], [13.668, -7.5, 10.194], [6.546, -7.362, 10.194], [4.518, -2.408, 10.194], [5.576, -4.891, 10.486], [7.602, -9.846, 10.478], [12.682, -4.986, 10.488], [10.652, -0.033, 10.482], [13.196, -0.606, 11.16], [15.225, -5.567, 11.162], [8.153, -5.331, 11.046], [6.13, -0.381, 11.038], [14.212, -2.859, 11.038], [16.238, -7.821, 11.03], [11.103, -4.129, 11.076], [13.134, -9.084, 11.077], [5.055, -6.607, 11.074], [3.027, -1.655, 11.073], [9.013, -7.651, 11.163], [6.984, -2.694, 11.164], [4.522, -8.315, 11.653], [2.498, -3.365, 11.651], [9.52, -3.292, 11.647], [11.55, -8.245, 11.66], [10.612, -5.701, 12.0], [8.586, -0.742, 12.006], [3.6, -5.84, 12.002], [1.567, -0.893, 11.994], [6.141, -6.394, 12.654], [4.107, -1.429, 12.647], [13.096, -6.172, 12.625], [11.066, -1.219, 12.631], [7.063, -8.701, 12.609], [5.04, -3.756, 12.633], [2.055, -4.96, 12.763], [0.03, -0.014, 12.766], [10.115, -7.406, 12.768], [8.099, -2.452, 12.772], [12.019, -3.522, 12.666], [14.06, -8.466, 12.642], [7.562, -4.162, 13.342], [9.581, -9.118, 13.35], [14.613, -4.097, 13.323], [16.643, -9.054, 13.334], [13.688, -1.602, 13.68], [15.732, -6.548, 13.691], [8.673, -6.577, 13.677], [6.663, -1.623, 13.682], [9.475, -2.225, 14.018], [11.483, -7.156, 14.032], [4.14, -7.044, 14.28], [2.123, -2.091, 14.303], [10.172, -4.47, 14.296], [12.17, -9.399, 14.317], [7.174, -5.742, 14.004], [5.157, -0.806, 13.981], [13.226, -3.253, 13.992], [15.252, -8.198, 13.976], [5.249, -9.144, 14.014], [3.197, -4.181, 14.028], [12.324, -4.1, 15.2], [14.298, -8.991, 15.167], [5.908, -5.836, 15.173], [3.98, -1.04, 15.221], [21.862, -17.997, 17.246], [20.132, -9.716, 17.276], [20.969, -13.828, 17.214], [22.777, -11.642, 17.233], [24.235, -9.228, 17.183], [23.325, -15.549, 17.259], [25.111, -13.354, 17.246], [26.46, -10.961, 17.256], [27.981, -8.564, 17.282], [25.95, -17.458, 17.295], [27.346, -15.062, 17.216], [28.764, -12.641, 17.312], [30.503, -10.456, 17.3], [29.64, -16.747, 17.194], [31.436, -14.549, 17.161], [18.708, -12.1, 17.168], [19.655, -16.255, 17.216], [15.881, -8.309, 19.383], [18.278, -10.09, 19.408], [19.079, -14.155, 19.339], [20.664, -11.828, 19.336], [22.2, -9.522, 19.332], [21.528, -15.882, 19.369], [23.029, -13.543, 19.313], [24.555, -11.226, 19.387], [26.134, -8.894, 19.377], [23.882, -17.643, 19.345], [25.393, -15.337, 19.364], [26.943, -13.002, 19.424], [28.489, -10.637, 19.364], [27.81, -17.076, 19.398], [29.358, -14.744, 19.321], [30.865, -12.44, 19.334], [31.7, -16.472, 19.287], [21.919, -17.922, 21.497], [20.241, -9.762, 21.497], [21.08, -13.842, 21.497], [22.619, -11.51, 21.497], [24.158, -9.179, 21.497], [23.458, -15.59, 21.497], [24.997, -13.259, 21.497], [26.536, -10.928, 21.497], [28.076, -8.596, 21.497], [25.836, -17.339, 21.497], [27.375, -15.008, 21.497], [28.915, -12.676, 21.497], [30.454, -10.345, 21.497], [29.754, -16.756, 21.497], [31.293, -14.425, 21.497], [18.702, -12.093, 21.497], [19.54, -16.173, 21.497], [15.904, -8.305, 23.547], [18.282, -10.053, 23.547], [19.121, -14.133, 23.547], [20.66, -11.802, 23.547], [22.2, -9.47, 23.547], [21.499, -15.882, 23.547], [23.038, -13.55, 23.547], [24.578, -11.219, 23.547], [26.117, -8.888, 23.547], [23.877, -17.63, 23.547], [25.416, -15.299, 23.547], [26.956, -12.968, 23.547], [28.495, -10.636, 23.547], [27.795, -17.047, 23.547], [29.334, -14.716, 23.547], [30.873, -12.385, 23.547], [31.712, -16.465, 23.547]]}, "structure_relaxed_by_DFT": {"cell_angstrom": [[4.056, -9.908, 0.0], [14.13, 0.0, 0.0], [0.0, 0.0, 29.047]], "elements": ["O", "O", "O", "O", "O", "O", "La", "La", "La", "La", "Al", "Al", "Al", "Al", "O", "O", "O", "O", "O", "O", "O", "O", "O", "O", "O", "O", "La", "La", "La", "La", "Al", "Al", "Al", "Al", "O", "O", "O", "O", "O", "O", "O", "O", "O", "O", "O", "O", "La", "La", "La", "La", "Al", "Al", "Al", "Al", "O", "O", "O", "O", "O", "O", "O", "O", "O", "O", "O", "O", "La", "La", "La", "La", "Al", "Al", "Al", "Al", "O", "O", "O", "O", "O", "O", "O", "O", "O", "O", "O", "O", "La", "La", "La", "La", "Al", "Al", "Al", "Al", "O", "O", "O", "O", "O", "O", "O", "O", "O", "O", "O", "O", "La", "La", "La", "La", "Al", "Al", "Al", "Al", "O", "O", "O", "O", "O", "O", "Au", "Au", "Au", "Au", "Au", "Au", "Au", "Au", "Au", "Au", "Au", "Au", "Au", "Au", "Au", "Au", "Au", "Au", "Au", "Au", "Au", "Au", "Au", "Au", "Au", "Au", "Au", "Au", "Au", "Au", "Au", "Au", "Au", "Au", "Au", "Au", "Au", "Au", "Au", "Au", "Au", "Au", "Au", "Au", "Au", "Au", "Au", "Au", "Au", "Au", "Au", "Au", "Au", "Au", "Au", "Au", "Au", "Au", "Au", "Au", "Au", "Au", "Au", "Au", "Au", "Au", "Au", "Au"], "positions_angstrom": [[7.016, -8.366, 5.501], [4.988, -3.412, 5.501], [11.271, -1.504, 5.5], [13.299, -6.458, 5.5], [13.994, -3.25, 6.619], [16.022, -8.204, 6.619], [8.982, -7.933, 6.414], [6.954, -2.979, 6.414], [15.004, -5.385, 6.414], [12.976, -0.43, 6.414], [12.059, -6.616, 6.667], [10.031, -1.662, 6.667], [6.019, -9.119, 6.666], [3.991, -4.164, 6.666], [7.731, -5.211, 6.62], [5.703, -0.256, 6.62], [3.483, -5.816, 6.94], [1.455, -0.862, 6.94], [10.541, -5.791, 6.94], [8.513, -0.837, 6.94], [9.638, -3.254, 7.312], [11.666, -8.208, 7.312], [4.624, -8.256, 7.31], [2.596, -3.302, 7.31], [5.14, -3.922, 8.05], [7.168, -8.876, 8.05], [12.131, -3.669, 8.011], [14.159, -8.623, 8.011], [6.108, -6.216, 8.011], [4.08, -1.262, 8.011], [15.132, -2.465, 7.869], [17.16, -7.419, 7.869], [9.093, -4.97, 7.87], [7.065, -0.016, 7.87], [13.05, -5.984, 8.05], [11.022, -1.03, 8.05], [8.605, -6.692, 8.636], [6.577, -1.738, 8.636], [13.577, -1.581, 8.636], [15.605, -6.535, 8.636], [14.698, -4.066, 8.992], [16.726, -9.02, 8.992], [7.66, -4.134, 8.993], [9.688, -9.088, 8.993], [10.197, -4.731, 9.473], [12.225, -9.685, 9.473], [5.012, -9.512, 9.594], [2.984, -4.558, 9.594], [11.067, -7.043, 9.595], [9.039, -2.089, 9.595], [8.104, -8.254, 9.596], [6.076, -3.3, 9.596], [14.153, -5.771, 9.596], [12.125, -0.817, 9.596], [3.985, -6.816, 9.473], [1.957, -1.861, 9.473], [11.64, -2.546, 10.194], [13.668, -7.5, 10.194], [6.546, -7.362, 10.194], [4.518, -2.408, 10.194], [5.571, -4.886, 10.505], [7.598, -9.841, 10.495], [12.681, -4.992, 10.507], [10.652, -0.039, 10.499], [13.194, -0.606, 11.169], [15.224, -5.568, 11.172], [8.14, -5.338, 11.054], [6.116, -0.39, 11.05], [14.195, -2.863, 11.047], [16.219, -7.823, 11.042], [11.099, -4.125, 11.076], [13.129, -9.079, 11.077], [5.054, -6.61, 11.073], [3.025, -1.661, 11.074], [9.012, -7.65, 11.173], [6.984, -2.695, 11.173], [4.518, -8.318, 11.66], [2.494, -3.371, 11.65], [9.515, -3.288, 11.648], [11.544, -8.242, 11.664], [10.599, -5.692, 12.018], [8.574, -0.734, 12.02], [3.598, -5.851, 12.017], [1.563, -0.904, 12.002], [6.153, -6.404, 12.65], [4.11, -1.434, 12.65], [13.101, -6.155, 12.659], [11.07, -1.207, 12.66], [7.078, -8.707, 12.634], [5.05, -3.761, 12.667], [2.056, -4.952, 12.765], [0.03, -0.012, 12.764], [10.117, -7.406, 12.774], [8.1, -2.454, 12.77], [12.018, -3.508, 12.663], [14.061, -8.454, 12.64], [7.567, -4.172, 13.343], [9.58, -9.127, 13.352], [14.608, -4.089, 13.324], [16.638, -9.045, 13.338], [13.668, -1.596, 13.686], [15.709, -6.542, 13.702], [8.665, -6.596, 13.696], [6.648, -1.644, 13.686], [9.466, -2.227, 14.026], [11.476, -7.166, 14.042], [4.134, -7.057, 14.253], [2.105, -2.081, 14.295], [10.158, -4.474, 14.29], [12.162, -9.412, 14.292], [7.171, -5.751, 14.008], [5.151, -0.812, 13.991], [13.219, -3.25, 13.994], [15.242, -8.195, 13.982], [5.242, -9.155, 14.022], [3.184, -4.172, 14.034], [12.32, -4.134, 15.169], [14.288, -9.021, 15.146], [5.878, -5.814, 15.142], [3.954, -1.018, 15.209], [21.843, -17.958, 17.227], [20.122, -9.676, 17.213], [20.98, -13.815, 17.169], [22.787, -11.623, 17.215], [24.246, -9.211, 17.141], [23.329, -15.512, 17.235], [25.112, -13.316, 17.203], [26.464, -10.936, 17.234], [27.992, -8.539, 17.256], [25.964, -17.438, 17.225], [27.348, -15.032, 17.202], [28.773, -12.612, 17.269], [30.517, -10.437, 17.239], [29.651, -16.732, 17.145], [31.477, -14.547, 17.122], [18.729, -12.086, 17.137], [19.651, -16.227, 17.157], [15.878, -8.303, 19.309], [18.277, -10.081, 19.328], [19.087, -14.14, 19.279], [20.663, -11.811, 19.257], [22.19, -9.505, 19.248], [21.515, -15.882, 19.307], [23.032, -13.545, 19.258], [24.553, -11.216, 19.326], [26.123, -8.885, 19.307], [23.89, -17.636, 19.269], [25.393, -15.331, 19.283], [26.947, -12.999, 19.353], [28.499, -10.631, 19.291], [27.805, -17.063, 19.319], [29.365, -14.735, 19.24], [30.865, -12.428, 19.258], [31.698, -16.46, 19.23], [21.914, -17.938, 21.371], [20.236, -9.778, 21.371], [21.075, -13.858, 21.371], [22.614, -11.526, 21.371], [24.153, -9.195, 21.371], [23.453, -15.606, 21.371], [24.992, -13.275, 21.371], [26.532, -10.943, 21.371], [28.071, -8.612, 21.371], [25.831, -17.355, 21.371], [27.37, -15.023, 21.371], [28.91, -12.692, 21.371], [30.449, -10.36, 21.371], [29.749, -16.772, 21.371], [31.288, -14.44, 21.371], [18.697, -12.109, 21.371], [19.536, -16.189, 21.371], [15.899, -8.321, 23.421], [18.277, -10.069, 23.421], [19.116, -14.149, 23.421], [20.655, -11.818, 23.421], [22.195, -9.486, 23.421], [21.494, -15.898, 23.421], [23.034, -13.566, 23.421], [24.573, -11.235, 23.421], [26.112, -8.904, 23.421], [23.872, -17.646, 23.421], [25.412, -15.315, 23.421], [26.951, -12.983, 23.421], [28.49, -10.652, 23.421], [27.79, -17.063, 23.421], [29.329, -14.732, 23.421], [30.868, -12.4, 23.421], [31.707, -16.48, 23.421]]}, "run_times": ["search of a film's placings with PET-MAD (188 atoms): 139 s on 16 vCPUs (AMD EPYC).", "r²SCAN+rVV10 relaxation of a slab, 5 runs (68 to 188 atoms): 91 to 636 s each on 16 vCPUs (AMD EPYC).", "r²SCAN+rVV10 levels of a slab (188 atoms): 238 s on 16 vCPUs (AMD EPYC)."]}